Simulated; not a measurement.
{"material": "P-3m1 La₂O₃(0001) on Fm-3m TiN(100)", "what": "A dielectric film's permittivity, and the inverse capacitance of its ideal interface, calculated in r²SCAN+rVV10", "check_against_measurements": "The interface capacitance from this method failed its check against measurements, so it is only an ideal, abrupt interface's and shouldn't be taken for a real device's. On six measured capacitors it did worse than guessing, being about 60 m²/F too low for two of amorphous Al₂O₃, for which sapphire stood in, and from 7 too low to 9 too high for the others. The permittivities were far better than guessing, but also missed the bars that were set beforehand: the static one through a few crystals with soft modes, and the electronic one narrowly.", "cell": {"method": "Both lattices are from r²SCAN+rVV10 in VASP, and the electrode is strained to fit the film. This is the pair's smallest fit, whose faces needn't be those that would grow. The learned potential PET-MAD, with D3's dispersion, relaxed 32 placings and chose the endings and how the two lie. r²SCAN+rVV10 in our DFT code then relaxed the stack to 0.01 eV/Å, within any symmetry that it nearly had, and with the electrode's last 3 Å held where that potential left it. The DFT runs have no spin. It wasn't searched for unstable modes, and nothing tests whether the two would react.", "film": {"bulk_lattice_lengths_A": [3.924, 3.924, 6.077], "atoms": 160, "thickness_between_outer_atoms_A": 22.8, "plane_at_the_interface_before_relaxing": "8 O"}, "electrode": {"bulk_lattice_lengths_A": [4.233, 4.233, 4.233], "atoms": 120, "thickness_between_outer_atoms_A": 8.7, "plane_at_the_interface_before_relaxing": "12 Ti and 12 N", "strain_in_the_plane": "+4.4% and −4.9%"}, "shortest_distance_across": "2.00 Å, from the electrode's Ti to the film's O"}, "definitions": "The permittivity is along the film's normal. For a film of thickness t, 1/C per area is t/(ε ε₀) plus this one interface's inverse capacitance, and a capacitor's other interface adds its own. t counts from where the film would begin if all its atoms had the density of its middle, and each Å by which that plane is moved into the film adds 11.29/ε m²/F. A negative value only means that the film acts thinner than t. The added oxide thickness is the same quantity in Å of SiO₂. The electrode's imperfect screening is included. A small part of that, the Fermi level's rise within its bands, was worked out from its levels outside the program. Here t counts from 1.32 Å above the electrode's highest atom. Our DFT code's own output counts t from the input's dielectric_boundary, midway between the two sides, and lacks that small part, so it prints another value.", "with_relaxed_ions": {"method": "r²SCAN+rVV10, on 4×2 k-points with 0.15 eV of Gaussian smearing. A charged sheet over the film draws in 3×10¹² electrons per cm², and the values come from a straight line through the potential's change in the film. The ions relax in its field, at 0 K, with the film free along its normal and in shear but clamped in its plane. Constant forces cancel those that the first relaxation left.", "program": "Our DFT code (PAW, 500 eV)", "known_error": "The permittivity was a median of 4% from measurements at room temperature, on 39 crystals, but four of the five measured above 30 came out 18 to 110% too high. The inverse capacitance failed its check, and in trials on about 40 stacks a thicker film, a tighter relaxation or an electrode's finer k-mesh moved it by up to 0.8 m²/F, but for one that then fell into another structure.", "warnings": ["Some of these results are doubtful; see the notes after them."], "errors_from_the_lines_bend_and_any_leak_alone": {"permittivity": 0.6, "inverse_capacitance_m2_per_F": 0.1}, "static_permittivity": 25.5, "inverse_interface_capacitance_m2_per_F": -0.1, "added_oxide_thickness_A": 0.0, "notes_on_the_results": {"warnings": ["The gate stack's results may be inaccurate because the permittivity varies by 2.3% near the middle of the film. Use a thicker film of one material."]}}, "with_frozen_ions": {"method": "r²SCAN+rVV10, on 4×2 k-points with 0.15 eV of Gaussian smearing. A charged sheet over the film draws in 3×10¹² electrons per cm², and the values come from a straight line through the potential's change in the film. The ions are frozen.", "program": "Our DFT code (PAW, 500 eV)", "known_error": "The permittivity was 5% too high on average, against 36 measured crystals. This inverse capacitance wasn't compared with measurements. A k-mesh twice as fine moved it by up to 0.3 m²/F on ten electrodes. VASP repeated it within 0.5 on five of the six stacks that had a value in both codes.", "errors_from_the_lines_bend_and_any_leak_alone": {"permittivity": 0.04, "inverse_capacitance_m2_per_F": 0.3}, "electronic_permittivity": 4.42, "inverse_interface_capacitance_m2_per_F": -0.2, "added_oxide_thickness_A": -0.1}, "bulk_crystal": {"method": "The dielectric response of the film's bulk crystal in r²SCAN+rVV10, along the film's normal, at 0 K and in a fixed cell", "program": "our DFT code", "known_error": "Against measurements, the electronic value was 5% too high on average (41 crystals). The static one was a median of 5% off (43), but up to 60% too high where a mode is soft, and over three times too high in rutile.", "pressure_at_this_lattice_GPa": 0.3, "static_permittivity": 24.9, "electronic_permittivity": 4.42}, "structure": {"about": "As relaxed above. The first 160 atoms are the film's.", "cell_in_the_plane_A": [[0.0, 6.797], [-15.696, 0.0]], "symbols": "O La O La O O La O La O O La O La O O La O La O O La O La O O La O La O O La O La O O La O La O O La O La O O La O La O O La O La O O La O La O O La O La O O La O La O O La O La O O La O La O O La O La O O La O La O O La O La O O La O La O O La O La O O La O La O O La O La O O La O La O O La O La O O La O La O O La O La O O La O La O O La O La O O La O La O O La O La O O La O La O Ti N Ti N Ti N Ti N Ti N Ti N Ti N Ti N Ti N Ti N Ti N Ti N Ti N Ti N Ti N Ti N Ti N Ti N Ti N Ti N Ti N Ti N Ti N Ti N Ti N Ti N Ti N Ti N Ti N Ti N Ti N Ti N Ti N Ti N Ti N Ti N Ti N Ti N Ti N Ti N Ti N Ti N Ti N Ti N Ti N Ti N Ti N Ti N Ti N Ti N Ti N Ti N Ti N Ti N Ti N Ti N Ti N Ti N Ti N Ti N", "positions_A": "-11.79 2.27 39.40; -9.83 1.14 38.79; -11.79 0.01 37.28; -11.79 2.27 35.80; -9.83 1.14 35.14; -11.79 2.27 33.35; -9.83 1.14 32.70; -11.79 -0.01 31.21; -11.79 2.26 29.72; -9.83 1.13 29.06; -11.80 2.25 27.29; -9.85 1.13 26.60; -11.83 -0.02 25.06; -11.84 2.30 23.53; -9.87 1.15 22.92; -11.87 2.33 20.84; -9.78 1.11 20.52; -11.17 0.12 18.89; -11.62 2.03 17.54; -9.53 0.98 16.61; -13.75 5.67 39.40; -11.79 4.54 38.79; -13.75 3.40 37.28; -13.75 5.67 35.80; -11.79 4.54 35.14; -13.75 5.67 33.36; -11.79 4.54 32.70; -13.76 3.40 31.21; -13.75 5.66 29.72; -11.79 4.52 29.06; -13.74 5.65 27.29; -11.80 4.50 26.60; -13.70 3.36 25.08; -13.73 5.71 23.54; -11.83 4.53 22.85; -13.75 5.72 20.91; -11.75 4.61 20.34; -14.49 3.57 18.78; -14.03 5.40 17.38; -11.93 4.39 17.72; -7.87 2.27 39.40; -5.90 1.14 38.79; -7.87 0.01 37.28; -7.87 2.27 35.80; -5.90 1.14 35.15; -7.87 2.27 33.36; -5.90 1.14 32.70; -7.86 0.00 31.21; -7.88 2.27 29.72; -5.91 1.15 29.06; -7.90 2.27 27.27; -5.91 1.17 26.63; -7.92 0.01 25.10; -7.86 2.23 23.63; -5.90 1.13 23.05; -7.74 2.21 21.11; -5.79 1.08 20.50; -8.00 6.48 18.91; -7.80 2.18 17.60; -5.74 1.21 17.75; -9.83 5.67 39.40; -7.87 4.54 38.79; -9.83 3.40 37.28; -9.83 5.67 35.80; -7.87 4.54 35.14; -9.83 5.67 33.36; -7.86 4.54 32.70; -9.82 3.40 31.21; -9.84 5.66 29.71; -7.87 4.54 29.05; -9.85 5.66 27.26; -7.88 4.53 26.61; -9.91 3.40 25.09; -9.87 5.64 23.61; -7.89 4.49 23.01; -9.82 5.61 21.20; -7.84 4.51 20.56; -9.56 3.26 18.94; -9.77 5.54 17.49; -7.82 4.24 16.62; -3.94 2.28 39.40; -1.98 1.14 38.79; -3.94 0.01 37.29; -3.94 2.28 35.81; -1.98 1.14 35.15; -3.95 2.28 33.36; -1.99 1.14 32.70; -3.95 0.02 31.21; -3.95 2.30 29.72; -1.99 1.16 29.06; -3.94 2.31 27.28; -1.98 1.18 26.62; -3.95 0.05 25.20; -3.96 2.28 23.71; -1.99 1.17 23.07; -4.00 2.29 21.27; -2.04 1.14 20.61; -3.76 6.68 19.28; -3.94 2.69 17.56; -2.30 1.38 16.67; -5.91 5.67 39.40; -3.94 4.54 38.79; -5.91 3.41 37.29; -5.91 5.67 35.81; -3.94 4.54 35.15; -5.91 5.68 33.37; -3.94 4.55 32.70; -5.90 3.42 31.21; -5.92 5.68 29.71; -3.94 4.57 29.05; -5.93 5.68 27.26; -3.94 4.58 26.62; -5.95 3.39 25.17; -5.94 5.68 23.70; -3.96 4.56 23.12; -5.94 5.72 21.29; -3.94 4.60 20.65; -5.80 3.83 18.97; -6.03 5.68 17.51; -4.02 4.97 16.64; -0.02 2.27 39.40; -13.75 1.14 38.79; -15.71 0.01 37.29; -0.02 2.27 35.80; -13.75 1.14 35.14; -0.02 2.27 33.36; -13.76 1.14 32.70; -0.03 0.01 31.21; -0.01 2.27 29.72; -13.76 1.12 29.07; 0.00 2.27 27.28; -13.75 1.11 26.61; 0.06 0.02 25.10; 0.02 2.27 23.62; -13.74 1.14 22.84; -15.75 2.27 21.18; -13.88 1.18 20.32; -0.36 6.79 18.95; -0.09 2.20 17.34; -13.67 0.93 17.72; -1.98 5.67 39.40; -0.02 4.54 38.79; -1.98 3.41 37.29; -1.98 5.68 35.81; -15.72 4.54 35.14; -1.98 5.68 33.37; -0.03 4.54 32.70; -1.99 3.42 31.21; -1.97 5.69 29.71; -0.03 4.54 29.06; -1.96 5.70 27.26; -0.01 4.53 26.62; -1.93 3.43 25.18; -1.95 5.68 23.72; 0.03 4.55 22.98; -1.99 5.69 21.37; -0.13 4.55 20.53; -2.25 3.42 19.09; -2.14 5.97 17.53; -0.71 4.36 16.64; -15.61 0.37 6.18; -0.57 2.35 6.00; -0.57 2.35 8.18; -15.61 0.37 8.16; -15.63 0.36 10.29; -0.58 2.34 10.30; -0.60 2.34 12.44; -15.62 0.35 12.39; -15.56 0.35 14.36; -0.50 2.32 14.61; -2.53 1.50 6.18; -3.19 3.48 6.00; -3.19 3.48 8.18; -2.53 1.50 8.16; -2.54 1.49 10.29; -3.18 3.47 10.31; -3.15 3.48 12.46; -2.53 1.47 12.46; -2.51 1.45 14.65; -3.19 3.39 14.57; -1.23 4.33 6.18; -1.88 6.32 6.00; -1.88 6.31 8.18; -1.22 4.33 8.16; -1.23 4.32 10.28; -1.88 6.30 10.31; -1.89 6.26 12.47; -1.22 4.32 12.45; -1.06 4.31 14.67; -1.85 6.25 14.61; -5.15 2.63 6.18; -5.80 4.62 6.00; -5.80 4.61 8.18; -5.15 2.63 8.16; -5.15 2.63 10.31; -5.80 4.61 10.30; -5.81 4.61 12.43; -5.15 2.62 12.41; -5.20 2.59 14.38; -5.83 4.63 14.53; -3.84 5.46 6.18; -4.49 0.65 6.00; -4.50 0.65 8.18; -3.84 5.46 8.16; -3.84 5.46 10.29; -4.49 0.64 10.31; -4.45 0.63 12.44; -3.85 5.43 12.46; -3.87 5.38 14.61; -4.51 0.62 14.59; -9.07 0.93 6.18; -9.73 2.92 6.00; -9.73 2.92 8.18; -9.07 0.93 8.16; -9.06 0.95 10.26; -9.72 2.92 10.28; -9.69 2.93 12.38; -9.07 0.95 12.41; -9.15 0.97 14.63; -9.77 2.97 14.52; -7.77 3.76 6.18; -8.42 5.75 6.00; -8.42 5.75 8.18; -7.76 3.76 8.16; -7.75 3.77 10.27; -8.41 5.76 10.28; -8.43 5.76 12.41; -7.76 3.79 12.43; -7.78 3.85 14.63; -8.46 5.81 14.49; -6.46 6.60 6.18; -7.11 1.78 6.00; -7.11 1.78 8.18; -6.46 6.60 8.16; -6.45 6.60 10.29; -7.11 1.79 10.30; -7.17 1.81 12.43; -6.46 6.61 12.40; -6.48 6.65 14.36; -7.14 1.81 14.68; -11.69 2.07 6.18; -12.34 4.05 6.00; -12.34 4.05 8.18; -11.69 2.06 8.16; -11.69 2.07 10.26; -12.34 4.05 10.25; -12.34 4.06 12.33; -11.68 2.08 12.33; -11.72 2.08 14.28; -12.33 4.07 14.51; -10.38 4.90 6.18; -11.03 0.08 6.00; -11.04 0.08 8.18; -10.38 4.90 8.16; -10.37 4.91 10.27; -11.03 0.09 10.26; -10.98 0.13 12.35; -10.38 4.91 12.34; -10.43 4.90 14.30; -11.08 0.08 14.50; -14.31 3.20 6.18; -14.96 5.18 6.00; -14.96 5.18 8.18; -14.30 3.20 8.16; -14.31 3.20 10.27; -14.97 5.17 10.28; -14.99 5.16 12.38; -14.30 3.19 12.36; -14.22 3.20 14.33; -14.86 5.20 14.55; -13.00 6.03 6.18; -13.65 1.22 6.00; -13.65 1.22 8.18; -13.00 6.03 8.16; -13.01 6.03 10.25; -13.66 1.22 10.26; -13.66 1.22 12.34; -12.99 6.04 12.33; -12.97 6.08 14.28; -13.62 1.22 14.53"}, "run_times": ["structure search with the learned potential PET-MAD and D3 (280 atoms): 383 s on 16 vCPUs (Intel Xeon).", "r²SCAN+rVV10 relaxation of the stack in our DFT code (280 atoms): 2,271 s on 32 vCPUs (AMD EPYC).", "r²SCAN+rVV10 gating of the stack with frozen ions in our DFT code (280 atoms): 999 s on 60 vCPUs (AMD EPYC).", "r²SCAN+rVV10 gating of the stack with relaxed ions in our DFT code (280 atoms): 10,290 s on 60 vCPUs (Intel Xeon).", "r²SCAN+rVV10 dielectric response of the bulk crystal in our DFT code (5 atoms): 27 s on 16 vCPUs (AMD EPYC)."]}